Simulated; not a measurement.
{"formula": "Tl2Nb3Br9", "space_group": "C2/m", "property": "electronic permittivity and Born charges", "method": {"name": "HSE06 perturbation theory, with the ions held, on the structure from r²SCAN+rVV10", "program": "dft", "known_error": "In our tests of HSE06 on 19 crystals without moments, the electronic permittivity was typically 2% from the measured one, and at worst 35% too low."}, "notes": ["The indices and the reflectance, at normal incidence, hold well below the gap and above the vibrations, and the polarisability is by Clausius and Mossotti's relation. A single permittivity is a mean over directions, and the single index and the reflectance follow from the mean electronic permittivity. The principal indices are listed lowest first, and the birefringence is their spread.", "Tensors have x along a and y in the plane of a and b, and a Born tensor is that of the atom at its site's listed position, with a row for each direction of the field. An element's sites are numbered in the structure's order.", "The structure's stability wasn't tested in HSE06.", "The values leave out spin–orbit coupling."], "caution": "Some of these results are doubtful; see the notes after them.", "structure": {"cell": {"a": 11.175, "b": 16.192, "c": 10, "beta": 117.56}, "sites": [["Tl", "8j", 0.097, 0.1541, 0.3353], ["Nb", "4i", 0.3978, 0, 0.1311], ["Nb", "8j", 0.1304, 0.4092, 0.1392], ["Br", "4g", 0, 0.2767, 0], ["Br", "4i", 0.1752, 0, 0.6578], ["Br", "4i", 0.258, 0, 0.3016], ["Br", "8j", 0.0356, 0.3881, 0.3299], ["Br", "8j", 0.1936, 0.2161, 0.6736], ["Br", "8j", 0.2167, 0.1126, 0.9906]], "relaxed_in": "r²SCAN+rVV10", "starting_structure": "a measured one from the Crystallography Open Database"}, "values": {"electronic_permittivity": 5.37, "refractive_index": 2.32, "principal_refractive_indices": [2.312, 2.317, 2.322], "birefringence": 0.01, "reflectance_below_the_gap": 0.158, "electronic_polarisability_Å3_per_formula_unit": 56.8, "electronic_permittivity_tensor": [[5.37, 0, 0], [0, 5.39, 0], [0, 0, 5.35]], "born_charges_e": [{"site": "Tl", "mean": 2.04, "tensor": [[2.27, -0.23, 0.1], [0.03, 1.96, -0.06], [-0.01, 0.08, 1.9]]}, {"site": "Nb1", "mean": 2.05, "tensor": [[2.74, 0, -1.01], [0, 1.4, 0], [-0.99, 0, 2.01]]}, {"site": "Nb2", "mean": 1.78, "tensor": [[1.33, -0.53, 0.41], [-0.54, 2.17, -0.78], [0.52, -0.91, 1.83]]}, {"site": "Br1", "mean": -0.9, "tensor": [[-0.11, 0, -0.1], [0, -2.08, 0], [-0.11, 0, -0.5]]}, {"site": "Br2", "mean": -0.95, "tensor": [[-0.78, 0, -0.78], [0, -0.54, 0], [-0.9, 0, -1.52]]}, {"site": "Br3", "mean": -1.52, "tensor": [[-2.38, 0, 0.99], [0, -1.14, 0], [1.07, 0, -1.04]]}, {"site": "Br4", "mean": -0.77, "tensor": [[-0.41, -0.13, 0.35], [-0.1, -0.72, 0.75], [0.33, 0.82, -1.16]]}, {"site": "Br5", "mean": -1.57, "tensor": [[-1.47, -0.13, -0.31], [-0.09, -1.59, 0.6], [-0.22, 0.44, -1.65]]}, {"site": "Br6", "mean": -0.83, "tensor": [[-1.46, 0.68, -0.1], [0.85, -0.63, 0.2], [-0.16, 0.21, -0.39]]}]}, "ground_state": {"method": "r²SCAN+rVV10", "program": "dft", "energy_above_hull_meV_per_atom": 0, "magnetic_order": "none"}, "notes_on_the_results": {"notes": ["Where the gap without exact exchange is narrow or closed, as it is here, HSE06's electronic permittivity can be far off.", "The remaining notes are on the crystal's structure and ground state.", "At its size, the gap in r²SCAN+rVV10 is typically 20 to 40% too narrow, by our tests, and can be under half the real one."]}, "run_times": {"this_property": ["HSE06 single point (28 atoms, 18 k-points): 76 s on 16 vCPUs (Intel Xeon).", "HSE06 DFPT permittivity and Born charges with their ground state (28 atoms, 18 k-points, further k-points of its own for the field's response): 6.2 min on 32 vCPUs (Intel Xeon).", "Together these used 3.6 vCPU-hours."]}}